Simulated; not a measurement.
{"property": "segregation of a dopant, solute or vacancy to a planar fault", "host": "Al", "host_structure": "fcc", "fault": "intrinsic stacking fault on (1 1 1)", "guest": "Re on a site of Al", "series": ["Guests on sites of Al at the intrinsic stacking fault on (1 1 1) in fcc Al"], "definition": "A segregation energy is that of the cell with the guest at a site, less that with it at the reference, 12.7 Å from the fault's middle. A negative one means that the fault binds the guest.", "method": "r²SCAN in VASP 6.6.1, with plane waves and PAW, in a fixed periodic cell of 132 sites, in which the faults lie 25 Å apart and the guest 9.8 Å from its images. The learned potential PET-MAD, which knows no charge, relaxed 15 starts, with the guest or its neighbours pushed off each site. r²SCAN relaxed every atom, from each ideal site, with no shake to break a start's symmetry. It took the PAW files Al and Re_pv, and our own optimiser moved the atoms. Any Bader charges are critic2's, on VASP's grid, and any moments are within the PAW spheres. The plane waves had a cutoff of 350 eV, with Gaussian smearing of 0.2 eV, and energies are taken to zero width. It was relaxed on 4×4×1 k-points, and its energy is on 10×10×3. Each final structure was run with and without spin, on the coarser mesh, and the lower state kept. PBEsol and RPBE repeated the main sites as single points on r²SCAN's structures, at 350 and 350 eV. The structures were scaled by 1.007 for PBEsol and 1.018 for RPBE, which brings the pure host to that functional's own volume. There is no spin–orbit coupling, and no vibration or temperature. Neighbours are listed out to 3.44 Å, or to 1.22 times the nearest one's distance if that is more. The clean fault's and the perfect crystal's values are from smaller cells, with their own meshes and cutoffs.", "known_errors": "No segregation energy has been checked directly. The changes that they imply in an intrinsic fault's energy missed their check against four measured alloys of Cu and Ag, with 5 to 10% of solute: all fell, as measured, but the median error was 75% (8 mJ/m²), and the three of Cu fell too far. Wider or longer cells, or denser k-meshes, moved the energies of ten substitutional solutes in nonmagnetic elemental metals by 0.005 eV (5%) on average, and at most by 0.02. Larger cells weren't tried in compounds. A search with three times the starts and no symmetry changed one of 13 cases drawn at random, none of them an interstitial, by over 0.01 eV. That was Ni in TiN, by 0.06, which can leave its site in several directions. A metal's expansion is an estimate, corrected by the finer mesh's stress and a guessed stiffness, and can differ by 0.05 Å from its relaxed structure's. Any checks and tests that are quoted were made in another program, our DFT code, on like cells. On six nonmagnetic solutes in metals, the two programs' segregation energies differed on average by 0.005 eV (6%) in r²SCAN, and 0.006 (9%) in PBEsol and RPBE.", "doubts": ["Some of these results are doubtful; see the notes after them."], "segregation_energy_on_the_site_nearest_the_fault's_middle_eV": {"r2SCAN": 0.04, "PBEsol": 0.079, "RPBE": 0.081}, "agreement": "The methods agree on the sign. They span 0.041, or 62% of their mean size.", "lowest_site_near_the_fault": {"height_ang": -5.78, "segregation_energy_eV": {"r2SCAN": -0.09, "PBEsol": -0.096, "RPBE": -0.098}}, "sites": [{"height_ang": -1.17, "segregation_energy_eV": {"r2SCAN": 0.04, "PBEsol": 0.079, "RPBE": 0.081}, "r2SCAN": {"without_the_guest": {"stacking": "hexagonal", "neighbours_ang": "6 Al at 2.821, 3 Al at 2.832, 3 Al at 2.846"}, "neighbours_ang": "3 Al at 2.752, 9 Al at 2.763", "move_off_the_site_ang": 0.02, "bader_charge_e": -4.7, "segregation_on_the_coarser_mesh_eV": 0.046}}, {"height_ang": -3.48, "segregation_energy_eV": {"r2SCAN": 0.116, "PBEsol": 0.145, "RPBE": 0.145}, "r2SCAN": {"without_the_guest": {"stacking": "cubic", "neighbours_ang": "3 Al at 2.816, 6 Al at 2.821, 3 Al at 2.832"}, "neighbours_ang": "12 Al at 2.758", "move_off_the_site_ang": 0.03, "bader_charge_e": -4.9, "segregation_on_the_coarser_mesh_eV": 0.141}}, {"height_ang": -5.78, "segregation_energy_eV": {"r2SCAN": -0.09, "PBEsol": -0.096, "RPBE": -0.098}, "r2SCAN": {"without_the_guest": {"stacking": "cubic", "neighbours_ang": "3 Al at 2.816, 9 Al at 2.821"}, "neighbours_ang": "3 Al at 2.730, 6 Al at 2.756, 3 Al at 2.766", "move_off_the_site_ang": 0.03, "bader_charge_e": -5.0, "segregation_on_the_coarser_mesh_eV": -0.068}}, {"height_ang": -10.39, "segregation_energy_eV": {"r2SCAN": -0.071}, "r2SCAN": {"without_the_guest": {"stacking": "cubic", "neighbours_ang": "12 Al at 2.822"}, "neighbours_ang": "6 Al at 2.751, 6 Al at 2.759", "move_off_the_site_ang": 0.0, "bader_charge_e": -5.0, "segregation_on_the_coarser_mesh_eV": -0.07}}, {"height_ang": -12.69, "role": "the reference", "stands_at_eV": 0.0, "r2SCAN": {"without_the_guest": {"stacking": "cubic", "neighbours_ang": "12 Al at 2.822"}, "neighbours_ang": "6 Al at 2.751, 6 Al at 2.759", "move_off_the_site_ang": 0.0, "bader_charge_e": -5.0}}], "change_in_the_fault's_energy_for_each_percent_of_those_sites_mJ_per_m2": {"about": "It's an estimate for dilute guests spread at random, with no segregation. One part sums the energies on the 6 atomic planes of Al nearest the fault, and is uncertain by about 9.9, from the reference alone. The other is from the clean fault's energies in our DFT code under biaxial strains of ±2%, as each per cent changes the lattice by −0.128%, taken as alike along all axes.", "r2SCAN": 3.1, "its_parts": {"from_the_sites": 3.1, "from_the_lattice": 0.0}}, "relaxation_volume_at_the_reference_from_the_cell's_pressure_r2SCAN_ang3": -6.1, "clean_fault_r2SCAN": {"energy_mJ_per_m2": 161, "expansion_along_the_normal_ang": 0.05, "volume_for_each_site_ang3": 15.9}, "perfect_crystal_r2SCAN": {"space_group": "Fm-3m (225)", "unstrained_cell_to_which_the_indices_refer": {"a_ang": 3.989, "b_ang": 3.989, "c_ang": 3.989, "alpha": 90.0, "beta": 90.0, "gamma": 90.0}, "bulk_modulus_at_fixed_shape_and_sites_GPa": 93}, "structures_r2SCAN": {"about": "The atoms are those nearest the guest, in Å from it, with z along the fault's normal.", "cell_ang": [[8.462, -4.885, 0.0], [0.0, 9.771, 0.0], [0.0, 0.0, 25.387]], "at_a_height_of_-1.17_ang": ["Re 0.000 0.000 0.000", "Al 1.380 0.797 -2.244", "Al 0.000 -1.593 -2.244", "Al -1.380 0.797 -2.244", "Al 1.354 2.409 -0.013", "Al 2.763 -0.031 -0.013", "Al -1.409 -2.377 -0.013", "Al 1.409 -2.377 -0.013", "Al -2.763 -0.031 -0.013", "Al -1.354 2.409 -0.013", "Al 1.389 0.802 2.251", "Al 0.000 -1.604 2.251", "Al -1.389 0.802 2.251", "Al -2.883 -1.665 2.322", "Al 2.883 -1.665 2.322", "Al 0.000 3.329 2.322", "Al -2.881 -1.663 -2.332", "Al 2.881 -1.663 -2.332", "Al 0.000 3.327 -2.332", "Al 0.000 0.000 4.590", "Al 2.786 3.241 2.276", "Al 4.199 0.793 2.276", "Al -1.413 -4.033 2.276", "Al 1.413 -4.033 2.276", "Al -4.199 0.793 2.276", "Al -2.786 3.241 2.276", "Al 2.780 3.237 -2.304", "Al 4.193 0.789 -2.304", "Al -1.413 -4.026 -2.304", "Al 1.413 -4.026 -2.304"], "at_the_reference": ["Re 0.000 0.000 0.000", "Al 1.381 0.797 -2.242", "Al -1.381 -0.797 2.242", "Al 1.381 -0.797 2.242", "Al 0.000 -1.594 -2.242", "Al 0.000 1.594 2.242", "Al -1.381 0.797 -2.242", "Al 1.380 2.390 0.000", "Al 2.759 0.000 0.000", "Al -1.380 -2.390 0.000", "Al 1.380 -2.390 0.000", "Al -2.759 0.000 0.000", "Al -1.380 2.390 0.000", "Al 2.872 1.658 2.304", "Al -2.872 -1.658 -2.304", "Al 0.000 -3.316 2.304", "Al 2.872 -1.658 -2.304", "Al -2.872 1.658 2.304", "Al 0.000 3.316 -2.304", "Al 1.416 0.817 4.556", "Al -1.416 -0.817 -4.556", "Al 0.000 -1.635 4.556", "Al 1.416 -0.817 -4.556", "Al -1.416 0.817 4.556", "Al 0.000 1.635 -4.556", "Al -4.194 -0.792 2.287", "Al 2.783 3.236 -2.287", "Al -2.783 -3.236 2.287", "Al 4.194 0.792 -2.287", "Al -1.411 -4.028 -2.287"]}, "notes_on_the_results": {"doubts": ["The two farthest sites differ by 0.071 eV, or 61% of the largest energy near the fault, so the reference is that uncertain."]}, "run_times": ["r²SCAN relaxation of the perfect crystal, in VASP (1 atoms): 258 s on 16 vCPUs (AMD EPYC).", "r²SCAN relaxation of a fault, with single points of it and of the perfect crystal, in VASP (11 atoms): 968 s on 32 vCPUs (AMD EPYC).", "a search of a guest's sites and forms on the learned potential PET-MAD (132 atoms): 54 s on 16 vCPUs (AMD EPYC).", "r²SCAN runs of the wide cell without a guest, in VASP, 2 runs (132 atoms): 2,523 to 4,060 s each on 32 vCPUs (AMD EPYC).", "r²SCAN relaxation and single point of a guest at one site, in VASP, 5 runs (132 atoms): 4,627 to 8,842 s each on 32 vCPUs (AMD EPYC, Intel Xeon).", "PBEsol search for the perfect crystal's volume, in VASP (1 atoms): 50 s on 16 vCPUs (AMD EPYC).", "PBEsol single points on r²SCAN's structures, in VASP, 4 runs (132 atoms): 1,626 to 3,939 s each on 32 vCPUs (AMD EPYC, Intel Xeon).", "RPBE search for the perfect crystal's volume, in VASP (1 atoms): 55 s on 16 vCPUs (AMD EPYC).", "RPBE single points on r²SCAN's structures, in VASP, 4 runs (132 atoms): 2,022 to 20,055 s each on 32 vCPUs (AMD EPYC)."]}